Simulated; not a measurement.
{"formula": "Mg2TaNi3Sb3", "space_group": "Cc", "property": "refractive index and optical absorption", "method": {"name": "r²SCAN by independent particles, moved to HSE06's gap, without excitons, local fields, phonons or spin–orbit coupling", "program": "dft", "known_error": "In our tests on 54 crystals with direct gaps over 1.2 eV, it missed the refractive index measured below the gap by 3% on average, while Abbe numbers were about a quarter too high, and absorption near the edge was often only half the measured."}, "notes": ["If p, d or f levels of Sb form a band edge, spin–orbit coupling mixes them, which can brighten a weak or forbidden transition, though not one that parity forbids, and can shrink the spread between polarisations.", "The onsets share the error of HSE06's gap. In our tests on eight compounds of Cr, Fe, Co or Ni without moments, HSE06's gap was always wider than the measured one, by 0.5 to 2.3 eV, about as much as it lay above plain r²SCAN's.", "Coordinates of k are in the reciprocal axes of the conventional cell."], "caution": "The crystal's structure or ground state is in some doubt; see the notes after the results.", "values": {"refractive_index_at_long_wavelengths": 4.41, "electronic_permittivity": 19.4, "refractive_index_at_589_nm": 4.23, "refractive_index_at_589_nm_by_polarisation": {"at 22° from a": 3.95, "along b": 4.38, "at 41° from c": 4.35}, "birefringence_at_long_wavelengths": 0.033, "birefringence_at_589_nm": 0.431, "abbe_number": null, "onset_of_direct_absorption_at_1_per_μm_eV": 1.15, "onset_above_band_gap_eV": 0.53, "onset_of_direct_absorption_at_10_per_μm_eV": 1.27, "direct_absorption_at_589_nm_per_μm": 39, "efficiency_of_an_ideal_solar_cell_0.5_μm_thick_by_direct_absorption_percent": 14.6}, "structure": {"cell": {"a": 7.358, "b": 12.73, "c": 7.341, "beta": 109.46}, "sites": [["Mg", "4a", 0, 0.0835, 0], ["Mg", "4a", 0.0051, 0.2508, 0.5004], ["Ta", "4a", 0.0059, 0.4171, 0.0037], ["Ni", "4a", 0.3619, 0.4162, 0.121], ["Ni", "4a", 0.385, 0.2411, 0.6212], ["Ni", "4a", 0.3891, 0.0757, 0.1377], ["Sb", "4a", 0.2471, 0.0838, 0.7544], ["Sb", "4a", 0.2551, 0.2476, 0.2505], ["Sb", "4a", 0.2581, 0.4132, 0.7491]], "relaxed_in": "r²SCAN", "starting_structure": "a calculated one from the Open Quantum Materials Database"}, "ground_state": {"method": "r²SCAN", "program": "dft", "energy_above_hull_meV_per_atom": 0, "magnetic_order": "none"}, "notes_on_the_results": {"notes": ["Every transition is moved up by 0.18 eV, which makes the least direct gap 0.73 eV, as in HSE06. The band gap in HSE06 is 0.62 eV, and without phonons nothing is absorbed between the two.", "The transition across r²SCAN's least direct gap, at the zone-boundary point k = (0, 1, 0), is weak: its Kane energy 2|p|²/m is 0.13 eV, as a mean over polarisations. The first transition at that point whose mean Kane energy is 1 eV or more lies 1.87 eV higher.", "Direct absorption that is under 1 per μm, but can still matter in a thick piece, begins at the least direct gap of 0.73 eV.", "Some polarisation reaches 1 per μm at 1.01 eV, and at 1.17 eV all of them do, a spread of 0.15 eV. The first polarisation lies at 48° from a and the last along b, 90° apart.", "Up to 8 eV, the mean ε₂, smoothed by 0.1 eV, has peaks of 18 at 1.7 eV and 18 at 4.2 eV.", "Light of 589 nm lies above the direct gap, so the index there is the real part of a complex one, which we haven't tested and which can change fast with the wavelength. The mean index doesn't rise from 656 nm to 486, where it is 4.42 and 4.00, so it has no Abbe number.", "Sunlight (AM1.5G) offers 61.5 mA/cm² above the band gap of 0.62 eV, of which a film 500 nm thick on a mirror, with no reflection at its front, absorbs 46.3 by direct transitions. With only the radiative loss of a perfect absorber with that gap, a film's efficiency would be 14.6%.", "The remaining notes are on the crystal's structure and ground state.", "Without spin–orbit coupling, a narrow gap in r²SCAN of a compound of Sb, Te, Hg or Tl can be too wide as well as too narrow."]}, "run_times": {"this_property": ["HSE06 single point with band energies (18 atoms, 60 k-points, bands at 5 k-points): 98 s on 16 vCPUs (AMD EPYC).", "r²SCAN single point with independent-particle optics (18 atoms, 5×5×5 k-mesh, 237 bands, k·p interpolation between the k-points): 92 s on 16 vCPUs (AMD EPYC).", "r²SCAN single point with independent-particle optics (18 atoms, 5×5×5 k-mesh, 1 k-point for the optics, 65 empty bands): 29 s on 16 vCPUs (AMD EPYC).", "Together these used 58 vCPU-minutes."]}}